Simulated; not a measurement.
{"material": "amorphous SiO₂/largely crystalline HfO₂ with an oxide layer of 50% Nb and 50% Zr", "family": "dipole layers between amorphous silica and largely crystalline hafnia", "design": {"dopant": "Nb", "codopant": "Zr", "share": 50}, "added_cations_1e14_per_cm2": {"Nb": 3.63, "Zr": 3.63}, "method": "Learned potentials made this structure. NEP89 quenched the two films, and PET-MAD relaxed them, and then, with every mass set to 25 u, melted the middle of the stack at 5000 K, held it at 3200 K for 4.5 ps, cooled it to 1400 K in 9 ps and then to 100 K, and relaxed it. r²SCAN at 500 eV (PAW, Γ point, dipole correction) then relaxed it for up to 12 steps, towards 0.12 eV/Å. Atoms tagged 0 stayed where the potentials put them, and those tagged 2 moved as one body. The undoped stacks' and crystalline oxides' values were calculated beforehand in the DFT code, with the same PAW files. A threshold shift is the vacuum step of a blank, which is the same stack with a layer of HfO₂, less this stack's.", "check_against_measurements": "This method missed its check: for six elements, differences between mean shifts were 0.32 V off, where 0.25 was allowed and predicting no change gives 0.44. That supports a large change's direction, and not its size. The other quantities are unchecked. No measured shift was compared for Nb. No measured shift was compared for Zr.", "limits": "There is no silicon channel, gate metal or fixed charge, and the layer was put at the interface by hand. The potentials have no explicit long-range electrostatics. PET-MAD's energies favour large dipoles more than r²SCAN's do, so it probably exaggerates differences between layers. The slab's free faces can set its gap. The melt's height is fixed by an assumed volume for each oxide, which the added thickness mostly repeats.", "note": "This is one small glass. Its step scatters from glass to glass by 0.6 to 1.2 V, depending on the layer, so only the mean of many is a prediction. A state's shares are as the DFT code divides it among the atoms, and another division would give other shares.", "zero_of_the_shifts": "The blank only adds HfO₂ to HfO₂, which should shift nothing, yet its vacuum step lies 0.26 ± 0.05 V from that of the stack with no layer, for an unknown cause. So the zero of these shifts is unsure by about that much, and those from the blank were mostly more negative than the measured ones. This layer's mean shift is negative from the blank and positive from the stack with no layer, so the calculation doesn't show which way it moves a threshold.", "threshold_shift_of_all_cells_V": {"mean": -0.132, "standard_error": 0.067, "cells": 126, "mean_from_the_stack_with_no_layer": 0.133}, "r2SCAN": {"vacuum_step_hafnia_less_silica_eV": -1.583, "slab_gap_eV": 3.134, "highest_filled_state_shares": {"O": 0.96, "Si": 0.03, "Hf": 0.0, "Nb": 0.0, "Zr": 0.01}, "lowest_empty_state_shares": {"O": 0.31, "Si": 0.01, "Hf": 0.02, "Nb": 0.61, "Zr": 0.05}, "threshold_shift_V": 0.166, "largest_force_left_eV_per_angstrom": 0.11, "dopants": {"Nb": {"effective_coordination_number": 4.39, "oxygen_bond_angstrom": 1.904, "share_of_its_oxygens_on_Si": 0.35, "share_of_its_oxygens_on_Hf": 0.29}, "Zr": {"effective_coordination_number": 5.32, "oxygen_bond_angstrom": 2.086, "share_of_its_oxygens_on_Si": 0.61, "share_of_its_oxygens_on_Hf": 0.3}}, "Si_O_Si_bridges": 40, "oxygens_on_one_Si": 16, "O_O_bonds": 0}, "structure_from_the_learned_potentials": {"cell_angstrom": [10.5, 10.5, 30.0], "elements": "O O O O O O Si O O O O O Si Si O O Si O O Si O O Si Si O O O Si O Si Si O O O O O Si O O O Si O O Si Si Si O Si Si Si Si Si O O Si Si O O O O O Si O O Si O O O O O O O Hf O Hf Hf O Hf Hf Hf O Hf O O O O O O O Hf Hf O Hf Hf O O O O Hf O O O Hf O O O O Hf O O O O O Hf O O O Hf Hf Hf O Hf O O O Hf Hf O O O O O O O O O O Hf Hf O O O Hf O Nb O O O Nb Zr O O O O O Zr Zr Nb O Nb O O O Zr O O O O O O", "tags": "11011101000011110100001111110101011001101010001011111001111110011000000121112121222212212121211121221121211211122111211112222122112212222121112211111111111111111111111111", "positions_angstrom": [[8.349, 3.841, 11.635], [2.55, 9.779, 13.119], [5.738, 10.232, 6.528], [4.846, 5.91, 14.484], [2.915, 4.757, 13.117], [4.473, 1.428, 10.737], [6.43, 6.566, 7.757], [0.763, 6.131, 12.073], [1.25, 0.537, 7.641], [0.655, 1.933, 5.521], [3.642, 8.702, 6.967], [6.142, 5.999, 9.278], [5.139, 6.616, 15.908], [5.157, 6.785, 10.323], [10.064, 1.328, 9.296], [5.864, 10.177, 12.105], [0.728, 7.141, 8.158], [2.28, 2.044, 9.576], [9.621, 7.134, 5.611], [8.644, 1.46, 8.496], [10.139, 5.967, 7.915], [3.02, 0.403, 5.848], [4.466, 5.258, 13.018], [9.857, 8.969, 14.507], [7.646, 5.987, 13.149], [9.418, 10.257, 13.716], [9.003, 7.318, 11.246], [1.603, 5.713, 13.384], [0.461, 9.756, 5.416], [6.033, 9.306, 13.455], [0.999, 1.764, 8.678], [4.419, 6.066, 11.573], [2.16, 6.698, 7.505], [0.801, 7.303, 9.762], [8.822, 1.132, 11.493], [4.944, 6.432, 7.042], [1.363, 0.512, 6.025], [7.711, 2.393, 9.446], [0.767, 9.06, 15.306], [7.773, 0.113, 8.27], [3.332, 0.822, 9.794], [8.379, 9.39, 6.099], [6.353, 7.586, 11.135], [7.14, 9.61, 7.156], [4.124, 10.233, 6.906], [3.674, 7.267, 7.677], [4.521, 1.498, 13.429], [10.28, 2.947, 6.506], [0.141, 7.386, 11.234], [7.63, 7.269, 12.096], [1.553, 10.116, 11.949], [7.94, 2.413, 11.039], [0.799, 4.704, 14.421], [0.056, 8.493, 7.562], [9.87, 8.713, 6.109], [5.319, 1.187, 12.063], [0.716, 0.98, 12.362], [0.513, 8.853, 11.826], [6.613, 2.148, 11.98], [9.386, 8.197, 18.797], [8.788, 8.787, 15.808], [9.252, 5.818, 6.559], [8.962, 2.128, 7.044], [4.746, 8.433, 13.743], [9.658, 1.148, 12.883], [9.746, 4.379, 5.915], [3.961, 7.389, 9.272], [6.796, 8.162, 7.82], [7.65, 5.815, 6.964], [4.055, 0.388, 8.399], [0.745, 3.134, 7.821], [2.407, 10.216, 10.545], [5.194, 6.759, 23.054], [1.552, 4.523, 17.241], [5.08, 0.546, 19.064], [8.685, 6.211, 18.92], [5.193, 2.875, 24.527], [6.887, 8.598, 20.435], [3.443, 4.171, 24.157], [1.797, 0.598, 19.206], [1.694, 2.876, 24.53], [6.944, 9.422, 24.155], [10.444, 0.393, 22.769], [6.943, 2.922, 22.573], [6.281, 2.376, 18.559], [5.196, 8.128, 24.525], [5.193, 0.068, 24.579], [1.451, 9.595, 20.496], [3.441, 2.921, 22.572], [1.934, 5.768, 19.104], [3.443, 9.422, 24.155], [3.293, 0.115, 15.576], [6.941, 4.172, 24.157], [0.083, 3.275, 20.497], [5.231, 7.09, 20.956], [10.227, 5.015, 19.448], [3.443, 0.394, 22.765], [5.273, 4.369, 20.758], [8.691, 6.758, 23.055], [10.447, 8.172, 22.569], [7.783, 4.848, 15.33], [8.712, 2.452, 20.771], [10.444, 9.419, 24.156], [1.666, 1.79, 20.922], [3.444, 5.644, 22.768], [0.616, 2.084, 15.881], [5.248, 1.764, 20.849], [1.693, 6.758, 23.053], [4.051, 7.702, 16.293], [2.104, 6.99, 14.181], [5.39, 0.538, 16.966], [8.694, 8.127, 24.526], [8.693, 0.068, 24.584], [6.837, 3.092, 20.397], [8.422, 0.572, 16.845], [3.614, 7.048, 19.029], [10.444, 2.919, 22.575], [0.044, 8.464, 17.181], [10.134, 8.657, 20.63], [3.529, 3.224, 20.431], [0.293, 2.141, 18.816], [5.194, 1.508, 23.055], [3.444, 8.171, 22.57], [1.693, 5.317, 24.58], [5.193, 5.318, 24.582], [5.263, 5.846, 19.303], [1.693, 1.508, 23.057], [8.695, 2.877, 24.53], [6.593, 7.515, 15.832], [1.837, 4.319, 20.657], [8.69, 5.318, 24.583], [6.942, 5.644, 22.767], [1.696, 7.035, 20.815], [6.947, 8.172, 22.57], [1.693, 8.126, 24.524], [6.946, 0.396, 22.767], [1.694, 0.067, 24.583], [3.372, 8.432, 20.425], [10.442, 4.172, 24.159], [8.715, 6.997, 20.893], [3.628, 4.596, 18.915], [5.542, 5.45, 17.044], [8.695, 1.509, 23.058], [10.441, 5.644, 22.769], [8.246, 6.694, 15.14], [7.415, 8.423, 13.277], [8.568, 9.729, 20.878], [7.262, 4.701, 19.088], [1.688, 3.635, 15.722], [7.46, 3.798, 13.46], [6.241, 10.299, 14.754], [5.139, 9.616, 20.635], [3.382, 9.854, 18.874], [9.693, 7.402, 14.046], [0.449, 10.354, 17.826], [6.939, 9.72, 16.658], [2.993, 8.681, 14.717], [4.577, 1.356, 15.318], [3.393, 1.864, 18.922], [9.819, 1.706, 17.205], [5.566, 4.122, 12.915], [3.43, 2.919, 15.652], [8.805, 3.226, 17.254], [6.808, 3.685, 16.991], [6.726, 9.803, 18.669], [6.83, 7.203, 18.927], [9.118, 6.472, 16.844], [6.246, 2.69, 15.425], [9.041, 2.355, 13.772], [1.264, 7.211, 17.859]]}, "structure_after_r2SCAN": {"cell_angstrom": [10.5, 10.5, 30.0], "elements": "O O O O O O Si O O O O O Si Si O O Si O O Si O O Si Si O O O Si O Si Si O O O O O Si O O O Si O O Si Si Si O Si Si Si Si Si O O Si Si O O O O O Si O O Si O O O O O O O Hf O Hf Hf O Hf Hf Hf O Hf O O O O O O O Hf Hf O Hf Hf O O O O Hf O O O Hf O O O O Hf O O O O O Hf O O O Hf Hf Hf O Hf O O O Hf Hf O O O O O O O O O O Hf Hf O O O Hf O Nb O O O Nb Zr O O O O O Zr Zr Nb O Nb O O O Zr O O O O O O", "tags": "11011101000011110100001111110101011001101010001011111001111110011000000121112121222212212121211121221121211211122111211112222122112212222121112211111111111111111111111111", "positions_angstrom": [[8.374, 4.031, 11.534], [2.642, 10.088, 13.014], [5.738, 10.232, 6.528], [4.916, 6.227, 14.453], [2.922, 4.953, 13.344], [4.436, 1.412, 10.745], [6.43, 6.566, 7.757], [0.79, 6.254, 12.035], [1.25, 0.537, 7.641], [0.655, 1.933, 5.521], [3.642, 8.702, 6.967], [6.142, 5.999, 9.278], [5.228, 6.958, 15.858], [5.161, 6.812, 10.315], [10.065, 1.318, 9.294], [6.115, 10.416, 12.1], [0.728, 7.141, 8.158], [2.292, 2.083, 9.549], [9.621, 7.134, 5.611], [8.644, 1.46, 8.496], [10.139, 5.967, 7.915], [3.02, 0.403, 5.848], [4.496, 5.43, 13.09], [9.936, 9.185, 14.418], [7.719, 6.145, 13.071], [9.389, 10.42, 13.607], [9.029, 7.488, 11.18], [1.609, 6.002, 13.394], [0.461, 9.756, 5.416], [6.199, 9.548, 13.457], [0.999, 1.764, 8.678], [4.416, 6.125, 11.592], [2.16, 6.698, 7.505], [0.824, 7.385, 9.744], [8.751, 1.313, 11.442], [4.944, 6.432, 7.042], [1.363, 0.512, 6.025], [7.728, 2.49, 9.353], [0.865, 9.398, 15.152], [7.773, 0.113, 8.27], [3.32, 0.843, 9.765], [8.379, 9.39, 6.099], [6.346, 7.662, 11.099], [7.14, 9.61, 7.156], [4.124, 10.233, 6.906], [3.674, 7.267, 7.677], [4.652, 1.666, 13.408], [10.28, 2.947, 6.506], [0.165, 7.514, 11.205], [7.658, 7.413, 12.032], [1.557, 10.252, 11.883], [7.925, 2.613, 10.94], [0.768, 5.123, 14.486], [0.056, 8.493, 7.562], [9.87, 8.713, 6.109], [5.388, 1.344, 12.012], [0.683, 1.107, 12.233], [0.561, 8.951, 11.856], [6.545, 2.444, 11.799], [9.556, 8.631, 18.66], [8.942, 9.016, 15.777], [9.252, 5.818, 6.559], [8.962, 2.128, 7.044], [4.856, 8.747, 13.688], [9.645, 1.311, 12.787], [9.746, 4.379, 5.915], [3.961, 7.389, 9.272], [6.796, 8.162, 7.82], [7.65, 5.815, 6.964], [4.055, 0.388, 8.399], [0.745, 3.134, 7.821], [2.342, 10.24, 10.442], [5.325, 7.318, 22.988], [1.768, 4.898, 17.151], [5.254, 1.019, 19.027], [8.796, 6.662, 18.831], [5.324, 3.434, 24.461], [7.062, 9.083, 20.369], [3.574, 4.73, 24.091], [1.976, 1.112, 19.16], [1.825, 3.435, 24.464], [7.076, 9.981, 24.089], [10.575, 0.951, 22.703], [7.075, 3.48, 22.507], [6.428, 2.804, 18.522], [5.327, 8.686, 24.459], [5.324, 0.626, 24.513], [1.593, 10.114, 20.434], [3.573, 3.479, 22.506], [2.057, 6.272, 19.019], [3.575, 9.98, 24.089], [3.417, 0.373, 15.55], [7.072, 4.73, 24.091], [0.213, 3.764, 20.412], [5.381, 7.6, 20.882], [10.358, 5.489, 19.355], [3.575, 0.952, 22.699], [5.407, 4.877, 20.691], [8.823, 7.316, 22.989], [10.578, 8.731, 22.503], [7.826, 5.078, 15.232], [8.843, 2.958, 20.734], [10.575, 9.978, 24.09], [1.812, 2.326, 20.854], [3.576, 6.203, 22.702], [0.773, 2.538, 15.792], [5.381, 2.281, 20.806], [1.824, 7.316, 22.987], [4.113, 8.017, 16.225], [2.198, 7.337, 14.0], [5.55, 0.846, 16.938], [8.825, 8.685, 24.46], [8.824, 0.627, 24.518], [6.968, 3.593, 20.34], [8.704, 0.822, 16.78], [3.74, 7.552, 18.98], [10.576, 3.478, 22.509], [0.244, 9.023, 17.096], [10.31, 9.104, 20.528], [3.657, 3.741, 20.368], [0.388, 2.568, 18.76], [5.326, 2.067, 22.988], [3.576, 8.73, 22.504], [1.824, 5.876, 24.514], [5.324, 5.876, 24.516], [5.393, 6.336, 19.237], [1.825, 2.066, 22.991], [8.826, 3.436, 24.464], [6.69, 7.812, 15.761], [1.955, 4.834, 20.575], [8.821, 5.876, 24.517], [7.073, 6.202, 22.701], [1.784, 7.568, 20.721], [7.078, 8.731, 22.504], [1.824, 8.685, 24.458], [7.077, 0.954, 22.701], [1.826, 0.626, 24.516], [3.526, 8.946, 20.361], [10.574, 4.73, 24.093], [8.834, 7.498, 20.816], [3.751, 5.105, 18.861], [5.622, 5.813, 17.003], [8.827, 2.068, 22.992], [10.572, 6.203, 22.703], [8.32, 6.922, 15.09], [7.495, 8.557, 13.229], [8.761, 10.194, 20.78], [7.388, 5.164, 19.025], [1.896, 4.048, 15.618], [7.53, 3.998, 13.391], [6.441, 10.516, 14.764], [5.307, 10.116, 20.592], [3.548, 10.348, 18.839], [9.788, 7.602, 14.014], [0.755, 10.837, 17.707], [7.134, 10.035, 16.675], [3.098, 9.002, 14.621], [4.7, 1.631, 15.296], [3.562, 2.361, 18.87], [9.983, 2.111, 17.112], [5.58, 4.282, 13.054], [3.607, 3.179, 15.648], [8.882, 3.547, 17.17], [6.888, 4.051, 16.912], [6.942, 10.32, 18.675], [6.957, 7.706, 18.808], [9.079, 6.653, 16.788], [6.378, 2.926, 15.425], [9.078, 2.531, 13.694], [1.379, 7.65, 17.702]]}, "run_times": ["melt and quench of 2 cells with the learned potential PET-MAD, 64 runs (170 atoms): 2,002 to 7,638 s each on 4 vCPUs (AMD EPYC, Intel Xeon).", "r²SCAN relaxation, 128 runs (170 atoms): 120 to 1,322 s each on 16 vCPUs (AMD EPYC, Intel Xeon).", "HSE06 single point, 4 runs (170 atoms): 693 to 792 s each on 16 vCPUs (AMD EPYC)."]}